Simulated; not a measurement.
{"formula": "Pb3(AsO4)2", "space_group": "P2_1/c", "property": "dielectric response", "method": {"name": "r²SCAN perturbation theory, at 0 K", "program": "dft", "known_error": "In our tests of r²SCAN on salts of Pb or Bi, without spin–orbit coupling, the static permittivity was typically 17% from the measured one and up to 68% (12 crystals), and no electronic permittivity under 10 was compared with a measurement."}, "notes": ["The indices and the reflectance, at normal incidence, hold well below the gap and above the vibrations, and the polarisability is by Clausius and Mossotti's relation. A single permittivity is a mean over directions, and the single index and the reflectance follow from the mean electronic permittivity. The principal indices are listed lowest first, and the birefringence is their spread.", "Tensors have x along a and y in the plane of a and b, and a Born tensor is that of the atom at its site's listed position, with a row for each direction of the field. An element's sites are numbered in the structure's order.", "The listed frequencies are harmonic, at Γ and transverse, with each degenerate set given once. Stability away from Γ wasn't calculated.", "The remaining notes are on the crystal's structure and ground state.", "The gap in r²SCAN is typically 20 to 30% too narrow, by our tests.", "With spin–orbit coupling a gap in r²SCAN is usually too narrow, so it needn't be nearer the real one than the gap without."], "values": {"static_permittivity": 29.7, "electronic_permittivity": 4.36, "ionic_permittivity": 25.3, "refractive_index": 2.09, "principal_refractive_indices": [2.052, 2.085, 2.126], "birefringence": 0.074, "reflectance_below_the_gap": 0.124, "electronic_polarisability_Å3_per_formula_unit": 25.2, "static_permittivity_tensor": [[35.8, 0, -1.5], [0, 22.8, 0], [-1.5, 0, 30.5]], "electronic_permittivity_tensor": [[4.37, 0, 0.06], [0, 4.21, 0], [0.06, 0, 4.5]], "born_charges_e": [{"site": "Pb1", "mean": 3.42, "tensor": [[3.51, -0.01, -0.04], [0.02, 3.3, 0.13], [-0.15, 0.15, 3.46]]}, {"site": "Pb2", "mean": 3.4, "tensor": [[3.83, -0.17, 0.34], [0.02, 2.96, 0.23], [0.35, 0.22, 3.4]]}, {"site": "As", "mean": 3.69, "tensor": [[3.18, -0.12, -0.16], [-0.51, 3.73, 0.14], [-0.09, -0.09, 4.16]]}, {"site": "O1", "mean": -2.15, "tensor": [[-2.88, -0.22, -0.68], [-0.43, -1.22, -0.04], [-0.56, 0, -2.34]]}, {"site": "O2", "mean": -2.25, "tensor": [[-1.48, 0.32, 0.3], [0.38, -2.37, -0.26], [0.24, -0.22, -2.88]]}, {"site": "O3", "mean": -2.13, "tensor": [[-1.8, -0.01, -0.33], [0.24, -2.62, -0.38], [-0.25, -0.54, -1.98]]}, {"site": "O4", "mean": -2.27, "tensor": [[-2.6, -0.45, 0.55], [-0.4, -2.13, 0.09], [0.38, 0.13, -2.09]]}], "infrared_active_frequencies_cm-1": [38, 41, 45, 49, 56, 68, 68, 72, 79, 86, 96, 108, 118, 123, 130, 156, 164, 166, 179, 214, 214, 287, 305, 330, 333, 343, 347, 379, 380, 407, 428, 723, 747, 755, 763, 794, 809, 833, 841], "permittivity_that_each_adds": [0.92, 0.03, 1.65, 2.75, 0.44, 2.01, 2.39, 0.25, 4.03, 0.2, 2.72, 2.52, 1.2, 0.35, 0.65, 0.05, 0.55, 0.23, 0.05, 0.16, 0.03, 0.04, 0.1, 0.13, 0.12, 0.0, 0.23, 0.38, 0.2, 0.11, 0.11, 0.22, 0.08, 0.09, 0.08, 0.12, 0.04, 0.09, 0.01], "other_optical_frequencies_cm-1": [49, 49, 57, 75, 76, 86, 92, 92, 117, 119, 131, 146, 156, 160, 179, 199, 209, 213, 299, 317, 320, 354, 382, 398, 407, 415, 429, 446, 729, 753, 757, 771, 803, 815, 823, 842], "highest_polar_longitudinal_frequency_cm-1": 881}, "measured": ["Measured: refractive index 2.14 (at 589 nm)."], "structure": {"cell": {"a": 7.511, "b": 6.221, "c": 9.434, "beta": 114.78}, "sites": [["Pb", "2a", 0, 0, 0], ["Pb", "4e", 0.3776, 0.0882, 0.7873], ["As", "4e", 0.2028, 0.5181, 0.9026], ["O", "4e", 0.0359, 0.0354, 0.7203], ["O", "4e", 0.255, 0.201, 0.5233], ["O", "4e", 0.2799, 0.7378, 0.0162], ["O", "4e", 0.3195, 0.0306, 0.2844]], "relaxed_in": "r²SCAN", "starting_structure": "a measured one from the Crystallography Open Database"}, "ground_state": {"method": "r²SCAN", "program": "dft", "energy_above_hull_meV_per_atom": 0, "magnetic_order": "none"}, "notes_on_the_results": {"notes": ["Of the 25.3 that the ions add to the mean permittivity, 4.03 comes from the vibration at 79 cm⁻¹ (kinetic energy 67% Pb, 20% O and 12% As), 2.75 from that at 49 cm⁻¹ (86% Pb) and 2.72 from that at 96 cm⁻¹ (47% Pb, 33% O and 19% As). The lowest vibration that adds 0.1 or more is at 38 cm⁻¹ (88% Pb), and adds 0.92. The polar vibrations' mean frequency, weighted by what each adds and taken over inverse squares, is 70 cm⁻¹.", "The lowest optical vibration's kinetic energy is 88% Pb, and the highest one's 84% O and 15% As.", "The structure's symmetry forbids piezoelectricity."]}, "run_times": {"this_property": ["r²SCAN DFPT Γ-point phonons, permittivity and Born charges with their ground state (26 atoms, 24 k-points, further k-points of its own for the field's response): 55 s on 16 vCPUs (AMD EPYC).", "r²SCAN DFPT Γ-point phonons with their ground state (26 atoms, 100 k-points): 2.0 min on 16 vCPUs (AMD EPYC).", "Together these used 46 vCPU-minutes."]}}